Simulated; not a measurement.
{"subject": "A step of wet etching: the Si–Ge bond of Si(GeH₃)(OH)₂–GeH₃, attacked in water by OH⁻, with 2 further water molecules", "context": "The cluster is a free molecule that stands for one site of SiGe, with no lattice to hold it. The etchant is met in TMAH, KOH and ammonia baths. Clusters and etchants are crossed systematically, so this needn't be a workable etch, and one step's rate isn't a film's etch rate.", "cluster_smiles": "O[Si:1](O)([GeH3])[GeH3:2]", "etchant_smiles": "[OH-:3]", "numbered_atoms": "1 is the centre, 2 leaves it, and 3 or an atom like it attacks. Protons on N, O, S and halogens are free to move, so the names are of the starting forms.", "total_charge": -1, "method": {"search": "A learned potential (OrbMol-v2), with a correction for the solvent that we fitted to DFT, searched at random for the complexes, intermediates and saddles, with protons passing directly or by way of the other molecules. It kept only paths on which the named etchant breaks the named bond, though a water may bind the centre too, and which leave the cluster's other bonds whole. So an attack by another of the molecules, on another bond or on a capping group may be faster. Most of that search ran on a quicker network that we taught to copy the potential, which then refined the lowest. All structures are closed shells, so no path by way of radicals, or of the solid's own electrons and holes, was searched.", "structures_and_vibrations": "B3LYP-D4 in PySCF, in a C-PCM continuum of water with SMD's radii (but at least 2 Å for metals), then converged the lowest candidates, followed each saddle downhill to both its ends by relaxations in short steps, and gave the vibrations, by differences of its forces. Its basis is def2-SVP on H to F, and def2-TZVP on heavier atoms without the main groups' f functions, with diffuse functions on N, chalcogens and halogens. Every structure, vibration and energy here is from DFT or beyond. ", "energies": "Final energies are single points by PySCF, in the def2-TZVPD basis with density fitting, in SMD's continuum of water at 25 °C, with SMD18's radii for Br and I and at least 2 Å for each metal. Elements past Kr have def2's scalar-relativistic core potentials, and there is no other relativity, no spin–orbit coupling and no counterpoise correction. The second continuum is C-PCM, with 1.2 times the van der Waals radii (1.32 Å for H, and at least 2.4 Å for metals) and no surface tensions. The values in a vacuum are on the same structures. There most ions with two or more negative charges don't bind their last electrons, which only the basis holds in. CCSD(T) is a composite estimate of its basis limit in a vacuum, with ωB97M-V's solvation energy added: Hartree–Fock in quadruple zeta, MP2's correlation extrapolated from triple and quadruple zeta (both by PySCF), and Psi4's DLPNO-CCSD(T) less its local MP2 in triple zeta, with its normal cut-offs, but for a tight one on pairs and looser ones on triples. The bases are jun-cc-pV(n+d)Z for H, B to F and Al to Cl, cc-pwCVnZ for the d block, and aug-cc-pwCVnZ less its highest diffuse shell for the heavier p block, with core potentials from Cu on. The d block's outer cores and the heavier p block's d shells are correlated, and other cores are frozen. On 14 small reactions of ours, the local approximation was 0.014 eV (0.6% of their mean size) from canonical CCSD(T) on average, and at most 0.04 eV (3%), and bound every complex a little too weakly.", "charges_and_bond_orders": "Charges, Wiberg's bond orders (both in intrinsic atomic orbitals) and frontier levels are ωB97M-V's in SMD. Atoms are numbered by their lines in that point's own structure, and angles are in degrees.", "free_energies": "A free energy adds to each method's energy the zero-point and thermal terms of a rigid rotor and harmonic oscillator, with Grimme's free-rotor entropy for soft modes, at 1 mol/L. Each state is the lowest arrangement that was found for it, with no symmetry number or entropy of conformers, so values are for one bond. Changes of conformer and of hydrogen bonds, the moves of protons away from an intermediate's centre or within the reactants' and products' complexes, and a metal's uptake of water are all taken to be fast.", "barriers_and_rates": "The barrier is the largest rise in free energy along the path, from the separate reactants, their complex, or any intermediate that is reached before that rise's top. B3LYP-D4, with estimated thermal terms, judges which minima off the path are so reached. But where such a minimum seemed deep enough to raise the barrier, and its way in lay within about 30 kJ/mol of that top, ωB97M-V at 25 °C settles it for all methods. Every method's barrier is along the path that is lowest by ωB97M-V, which needn't be its own lowest. Rates are Eyring's, with no tunnelling or recrossing. The continuum is that of pure water at 25 °C at every temperature, which is a rough stand-in for a hot or concentrated bath, and its own entropy is counted in the energy. Bringing molecules together costs a gas's entropy here, so a barrier from the separate reactants probably grows too fast with temperature, by roughly 15 kJ/mol in 100 K, and these rates give no reliable activation energy."}, "known_errors": "These calculations missed their check against measurements, in every method. On 31 measured rates of molecules in water, ωB97M-V's barriers are 13 kJ/mol (17%) off on average, which is over a hundredfold in rate. It orders 49 of 53 clearly different pairs of molecules' rates rightly, but its differences are about as far off as the measured ones are large. Against 19 etch rates of Si, Ge and their compounds, each taken as one site's barrier, it's 27 kJ/mol (30%) off, and orders only 16 of 21 clear pairs rightly, so it doesn't predict selectivities. Its 22 activation energies are 30 kJ/mol (51%) too low on average. No molecule tested an oxidation, fluoride's attack on Si, or any bond of Si or Ge but Si–O, and nothing tested HfO₂, ZrO₂, a low-k film or any III–V compound but AlN. For bonds of Ge, ωB97M-V rightly makes SiGe slower than Si in TMAH, but with a barrier 40 kJ/mol (46%) too high. That of Ge in H₂O₂ is 57 (83%) too high, which wrongly makes it slower than Si there, though it really etches far faster. Water's own path also runs in such a bath, so a barrier above water's doesn't mean that this etchant slows the step. In our own tests, three new searches in place of the one, with an earlier and less thorough way of following them up, moved 102 barriers by 4 kJ/mol (6%) on average, 13 of them by over 10, and by at most 26. Converging and vibrating the structures again in a triple-zeta basis on every atom moved 21 smaller cases' barriers by 1.2 kJ/mol (1.4%) on average, and by at most 4. The forces leave out the grid's response. Adding it, on a finer grid, moved 34 structures' free energies by 0.3 kJ/mol on average (0.4% of a typical barrier), and by at most 3.", "separate_reactants": {"about": "The zero of every level is the cluster alone at 1 mol/L, and the etchant together with its waters at 1 mol/L, each in the continuum.", "cluster": {"centre": "Si2", "centre's_charge": 1.14, "centre's_neighbours": [{"atoms": "Si2–Ge5", "group": "GeH₃, which leaves", "length_ang": 2.399, "bond_order": 0.91, "charge": 0.15}, {"atoms": "Si2–O1", "group": "OH", "length_ang": 1.664, "bond_order": 0.75, "charge": -0.91, "hydrogen_bonds_accepted": 0, "angle_from_the_leaving_atom": 110}, {"atoms": "Si2–O3", "group": "OH", "length_ang": 1.664, "bond_order": 0.75, "charge": -0.91, "hydrogen_bonds_accepted": 0, "angle_from_the_leaving_atom": 110}, {"atoms": "Si2–Ge4", "group": "GeH₃", "length_ang": 2.386, "bond_order": 0.94, "charge": 0.19, "angle_from_the_leaving_atom": 115}], "highest_filled_eV": -9.09, "lowest_empty_eV": 0.843}, "etchant_with_its_waters": {"molecules": "OH⁻ + 2 H₂O", "highest_filled_eV": -9.597}}, "mechanism": "associative: the centre takes a new group, and the bond breaks afterwards", "lowest_path_found": [{"point": "the reactants' complex", "molecules": "Ge₂SiH₇O₂⁻ + 3 H₂O", "free_energy_at_25_C_kJ_per_mol": {"ωB97M-V": -24.0, "PBE0-D3(BJ)": -26.8, "r²SCAN-D4": -30.9, "LC-ωPBE-D3(BJ)": -19.0, "ωB97M-V in C-PCM": -35.4}, "energy_without_thermal_terms_by_ωB97M-V_kJ_per_mol": -86.3, "centre": "Si2", "centre's_charge": 1.17, "centre's_neighbours": [{"atoms": "Si2–Ge5", "group": "GeH₃, which leaves", "length_ang": 2.412, "bond_order": 0.86, "charge": 0.09}, {"atoms": "Si2–O1", "group": "OH", "length_ang": 1.674, "bond_order": 0.72, "charge": -0.94, "hydrogen_bonds_accepted": 0, "angle_from_the_leaving_atom": 106}, {"atoms": "Si2–O3", "group": "O", "length_ang": 1.601, "bond_order": 0.96, "charge": -1.07, "hydrogen_bonds_accepted": 2, "angle_from_the_leaving_atom": 110}, {"atoms": "Si2–Ge4", "group": "GeH₃", "length_ang": 2.405, "bond_order": 0.89, "charge": 0.12, "angle_from_the_leaving_atom": 110}]}, {"point": "saddle 1", "what": "Between the two ends of its descents, Si2–O6 forms.", "unstable_mode_per_cm": "68i", "that_mode_mostly_changes": ["Si2–O6"], "free_energy_at_25_C_kJ_per_mol": {"ωB97M-V": 27.9, "PBE0-D3(BJ)": 31.7, "r²SCAN-D4": 24.8, "LC-ωPBE-D3(BJ)": 34.6, "ωB97M-V in C-PCM": 14.8}, "energy_without_thermal_terms_by_ωB97M-V_kJ_per_mol": -36.7, "centre": "Si2", "centre's_charge": 1.16, "centre's_neighbours": [{"atoms": "Si2–Ge5", "group": "GeH₃, which leaves", "length_ang": 2.384, "bond_order": 0.91, "charge": 0.17}, {"atoms": "Si2–O1", "group": "OH", "length_ang": 1.664, "bond_order": 0.75, "charge": -0.93, "hydrogen_bonds_accepted": 0, "angle_from_the_leaving_atom": 117}, {"atoms": "Si2–O3", "group": "OH", "length_ang": 1.697, "bond_order": 0.68, "charge": -0.93, "hydrogen_bonds_accepted": 0, "angle_from_the_leaving_atom": 99}, {"atoms": "Si2–Ge4", "group": "GeH₃", "length_ang": 2.393, "bond_order": 0.9, "charge": 0.14, "angle_from_the_leaving_atom": 117}, {"atoms": "Si2–O6", "group": "OH", "length_ang": 2.564, "bond_order": 0.14, "charge": -0.92, "hydrogen_bonds_accepted": 2, "angle_from_the_leaving_atom": 76}]}, {"point": "intermediate 1", "what": "an adduct", "molecules": "Ge₂SiH₉O₃⁻ + 2 H₂O", "free_energy_at_25_C_kJ_per_mol": {"ωB97M-V": -12.4, "PBE0-D3(BJ)": -5.9, "r²SCAN-D4": -12.2, "LC-ωPBE-D3(BJ)": 2.8, "ωB97M-V in C-PCM": -27.0}, "energy_without_thermal_terms_by_ωB97M-V_kJ_per_mol": -83.6, "centre": "Si2", "centre's_charge": 1.34, "centre's_neighbours": [{"atoms": "Si2–Ge5", "group": "GeH₃, which leaves", "length_ang": 2.609, "bond_order": 0.63, "charge": -0.08}, {"atoms": "Si2–O1", "group": "OH", "length_ang": 1.695, "bond_order": 0.69, "charge": -0.92, "hydrogen_bonds_accepted": 0, "angle_from_the_leaving_atom": 85}, {"atoms": "Si2–O3", "group": "OH", "length_ang": 1.707, "bond_order": 0.66, "charge": -0.88, "hydrogen_bonds_accepted": 1, "angle_from_the_leaving_atom": 91}, {"atoms": "Si2–Ge4", "group": "GeH₃", "length_ang": 2.415, "bond_order": 0.84, "charge": 0.09, "angle_from_the_leaving_atom": 89}, {"atoms": "Si2–O6", "group": "OH", "length_ang": 1.767, "bond_order": 0.55, "charge": -0.9, "hydrogen_bonds_accepted": 1, "angle_from_the_leaving_atom": 179}]}, {"point": "saddle 2", "what": "Between the two ends of its descents, Si2–Ge5 breaks.", "unstable_mode_per_cm": "85i", "that_mode_mostly_changes": ["Si2–Ge5"], "free_energy_at_25_C_kJ_per_mol": {"ωB97M-V": -14.3, "PBE0-D3(BJ)": -5.4, "r²SCAN-D4": -10.8, "LC-ωPBE-D3(BJ)": 7.2, "ωB97M-V in C-PCM": -28.3}, "energy_without_thermal_terms_by_ωB97M-V_kJ_per_mol": -81.4, "note": "By ωB97M-V, with the thermal terms, it lies under a neighbouring minimum, and so is no barrier from that side.", "centre": "Si2", "centre's_charge": 1.44, "centre's_neighbours": [{"atoms": "Si2–Ge5", "group": "GeH₃, which leaves", "length_ang": 2.949, "bond_order": 0.36, "charge": -0.26}, {"atoms": "Si2–O1", "group": "OH", "length_ang": 1.674, "bond_order": 0.71, "charge": -0.91, "hydrogen_bonds_accepted": 0, "angle_from_the_leaving_atom": 80}, {"atoms": "Si2–O3", "group": "OH", "length_ang": 1.682, "bond_order": 0.69, "charge": -0.88, "hydrogen_bonds_accepted": 1, "angle_from_the_leaving_atom": 86}, {"atoms": "Si2–Ge4", "group": "GeH₃", "length_ang": 2.38, "bond_order": 0.89, "charge": 0.13, "angle_from_the_leaving_atom": 83}, {"atoms": "Si2–O6", "group": "OH", "length_ang": 1.718, "bond_order": 0.63, "charge": -0.89, "hydrogen_bonds_accepted": 1, "angle_from_the_leaving_atom": 179}]}, {"point": "intermediate 2", "what": "an intermediate with the bond broken and a new group on the centre", "molecules": "GeSiH₆O₃ + GeH₃⁻ + 2 H₂O", "free_energy_at_25_C_kJ_per_mol": {"ωB97M-V": -51.7, "PBE0-D3(BJ)": -42.2, "r²SCAN-D4": -50.7, "LC-ωPBE-D3(BJ)": -24.7, "ωB97M-V in C-PCM": -69.6}, "energy_without_thermal_terms_by_ωB97M-V_kJ_per_mol": -115.4, "centre": "Si2", "centre's_charge": 1.56, "centre's_neighbours": [{"atoms": "Si2–Ge5", "group": "GeH₃, which leaves", "length_ang": 4.27, "bond_order": 0, "charge": -0.38}, {"atoms": "Si2–O1", "group": "OH", "length_ang": 1.644, "bond_order": 0.76, "charge": -0.94, "hydrogen_bonds_accepted": 0, "angle_from_the_leaving_atom": 70}, {"atoms": "Si2–O3", "group": "OH", "length_ang": 1.644, "bond_order": 0.77, "charge": -0.94, "hydrogen_bonds_accepted": 0, "angle_from_the_leaving_atom": 83}, {"atoms": "Si2–Ge4", "group": "GeH₃", "length_ang": 2.379, "bond_order": 0.9, "charge": 0.15, "angle_from_the_leaving_atom": 166}, {"atoms": "Si2–O8", "group": "OH", "length_ang": 1.65, "bond_order": 0.75, "charge": -0.92, "hydrogen_bonds_accepted": 0, "angle_from_the_leaving_atom": 61}]}, {"point": "saddle 3", "what": "Between the two ends of its descents, H20 moves from O8 to Ge5.", "unstable_mode_per_cm": "1396i", "that_mode_mostly_changes": ["O8–H20", "Ge5–H20"], "free_energy_at_25_C_kJ_per_mol": {"ωB97M-V": -38.1, "PBE0-D3(BJ)": -35.7, "r²SCAN-D4": -51.5, "LC-ωPBE-D3(BJ)": -21.7, "ωB97M-V in C-PCM": -57.9}, "energy_without_thermal_terms_by_ωB97M-V_kJ_per_mol": -86.2, "centre": "Si2", "centre's_charge": 1.58, "centre's_neighbours": [{"atoms": "Si2–Ge5", "group": "GeH₃, which leaves", "length_ang": 4.143, "bond_order": 0, "charge": -0.11}, {"atoms": "Si2–O1", "group": "OH", "length_ang": 1.665, "bond_order": 0.7, "charge": -0.92, "hydrogen_bonds_accepted": 0, "angle_from_the_leaving_atom": 113}, {"atoms": "Si2–O3", "group": "OH", "length_ang": 1.648, "bond_order": 0.75, "charge": -0.94, "hydrogen_bonds_accepted": 0, "angle_from_the_leaving_atom": 144}, {"atoms": "Si2–Ge4", "group": "GeH₃", "length_ang": 2.394, "bond_order": 0.85, "charge": 0.07, "angle_from_the_leaving_atom": 73}, {"atoms": "Si2–O8", "group": "OH", "length_ang": 1.616, "bond_order": 0.85, "charge": -1.0, "hydrogen_bonds_accepted": 1, "angle_from_the_leaving_atom": 41}], "other_changing_bonds": [{"atoms": "Ge5–H20", "length_ang": 1.826, "bond_order": 0.57}, {"atoms": "O8–H20", "length_ang": 1.273, "bond_order": 0.35}], "other_imaginary_modes_counted_as_real_per_cm": ["10i"]}, {"point": "the products' complex", "molecules": "GeSiH₅O₃⁻ + GeH₄ + 2 H₂O", "free_energy_at_25_C_kJ_per_mol": {"ωB97M-V": -121.6, "PBE0-D3(BJ)": -104.1, "r²SCAN-D4": -118.1, "LC-ωPBE-D3(BJ)": -111.6, "ωB97M-V in C-PCM": -121.6}, "energy_without_thermal_terms_by_ωB97M-V_kJ_per_mol": -170.0, "centre": "Si2", "centre's_charge": 1.56, "centre's_neighbours": [{"atoms": "Si2–Ge5", "group": "GeH₄, which leaves", "length_ang": 4.337, "bond_order": 0, "charge": 0.38}, {"atoms": "Si2–O1", "group": "OH", "length_ang": 1.672, "bond_order": 0.69, "charge": -0.93, "hydrogen_bonds_accepted": 0}, {"atoms": "Si2–O3", "group": "OH", "length_ang": 1.67, "bond_order": 0.69, "charge": -0.92, "hydrogen_bonds_accepted": 0}, {"atoms": "Si2–Ge4", "group": "GeH₃", "length_ang": 2.399, "bond_order": 0.83, "charge": 0.06}, {"atoms": "Si2–O6", "group": "O", "length_ang": 1.585, "bond_order": 0.99, "charge": -1.08, "hydrogen_bonds_accepted": 2}]}], "barrier": {"at_25_C_kJ_per_mol": {"ωB97M-V": 51.9, "PBE0-D3(BJ)": 58.6, "r²SCAN-D4": 55.7, "LC-ωPBE-D3(BJ)": 53.5, "ωB97M-V in C-PCM": 50.2}, "range_over_the_methods_kJ_per_mol": 8.4, "that_range_as_percent_of_ωB97M-V's_barrier": 16, "by_ωB97M-V_it_runs": "from the reactants' complex to saddle 1", "its_parts_by_ωB97M-V_kJ_per_mol": {"energy_in_a_vacuum": 45.3, "the_continuum": 4.2, "zero_point_energy": -3.5, "thermal_enthalpy": -3.5, "minus_T_times_entropy": 9.4}, "the_same_rise_by_the_structures'_B3LYP-D4_kJ_per_mol": 62.9}, "rates": [{"celsius": 25, "barrier_by_ωB97M-V_kJ_per_mol": 51.9, "log10_of_the_rate_per_second_with_1_mol_per_L_of_etchant": {"ωB97M-V": 3.7, "PBE0-D3(BJ)": 2.5, "r²SCAN-D4": 3.0, "LC-ωPBE-D3(BJ)": 3.4, "ωB97M-V in C-PCM": 4.0}, "log10_of_the_dilute_rate_constant_from_the_separate_reactants_by_ωB97M-V_L_per_mol_s": 7.9}, {"celsius": 80, "barrier_by_ωB97M-V_kJ_per_mol": 53.0, "log10_of_the_rate_per_second_with_1_mol_per_L_of_etchant": {"ωB97M-V": 5.0, "PBE0-D3(BJ)": 4.0, "r²SCAN-D4": 4.5, "LC-ωPBE-D3(BJ)": 4.8, "ωB97M-V in C-PCM": 5.3}}], "net_reaction": {"about": "That bond's reaction with the neutral reagent, between separate molecules in the continuum with no explicit water, each at 1 mol/L but for water, which is pure. Against eight measured equilibria, ωB97M-V's net reactions are 28 kJ/mol (109%) too favourable for the four in which HF replaces a borate's OH, and 6 (47%) off on average for the rest.", "smiles": "O + O[Si](O)([GeH3])[GeH3] >> O[Si](O)(O)[GeH3] + [GeH4]", "free_energy_at_25_C_kJ_per_mol": {"ωB97M-V": -110.1, "PBE0-D3(BJ)": -94.5, "r²SCAN-D4": -108.8, "LC-ωPBE-D3(BJ)": -100.9, "CCSD(T)": -106.2, "ωB97M-V in C-PCM": -114.1}, "energy_without_thermal_terms_by_ωB97M-V_kJ_per_mol": -93.9}, "starts_in_the_search": 9594, "series": ["Si–GeH₃, with OH or GeH₃ on the centre, in which what changes is the number of GeH₃ groups on the centre", "Si(GeH₃)–GeH₃, with H or OH on the centre, in which what changes is the number of OH groups on the centre", "Si(GeH₃)–GeH₃, with OH or F on the centre, in which what changes is the number of F groups on the centre", "M(OH)₂ with two M′H₃ groups, one of which leaves, in which what changes is the elements M and M′", "Si(GeH₃)(OH)₂–GeH₃ with each etchant"], "structures_ang": {"the separate cluster": ["O -1.335 -1.035 1.150", "Si -0.541 0.064 0.185", "O -1.574 1.255 -0.349", "Ge 1.015 1.164 1.622", "Ge 0.428 -1.064 -1.697", "H -1.884 -1.717 0.731", "H -2.167 1.060 -1.092", "H 0.290 1.842 2.804", "H 2.030 0.153 2.190", "H 1.793 2.245 0.845", "H 1.190 -0.071 -2.600", "H 1.421 -2.152 -1.238", "H -0.665 -1.744 -2.552"], "the reactants' complex": ["O 1.227 0.836 -0.900", "Si 0.492 -0.077 0.294", "O -1.061 0.250 0.506", "Ge 1.790 0.405 2.261", "Ge 0.784 -2.388 -0.332", "O -1.735 1.899 2.463", "O -2.465 0.270 -1.701", "O -0.215 0.510 -3.227", "H 0.802 0.751 -1.791", "H -1.469 1.278 1.718", "H 1.369 -0.488 3.454", "H 1.617 1.871 2.735", "H 3.310 0.181 2.067", "H 2.268 -2.795 -0.522", "H 0.203 -3.377 0.712", "H 0.076 -2.722 -1.673", "H -0.895 2.182 2.852", "H -1.968 0.283 -0.818", "H -3.001 1.077 -1.707", "H -0.039 -0.357 -3.623", "H -1.090 0.410 -2.769"], "saddle 1": ["O -0.072 -1.526 1.184", "Si 1.078 -0.690 0.319", "O 2.424 -1.706 0.509", "Ge 1.693 1.387 1.336", "Ge 0.908 -0.737 -2.059", "O -0.949 0.796 -0.190", "O -2.897 -0.039 -1.705", "O -2.120 0.177 1.959", "H -0.863 -1.020 1.484", "H 2.706 -1.878 1.421", "H 1.756 2.536 0.302", "H 3.090 1.338 2.014", "H 0.692 1.825 2.430", "H 0.931 0.678 -2.677", "H -0.391 -1.426 -2.536", "H 2.074 -1.519 -2.727", "H -0.723 1.713 -0.400", "H -2.119 0.295 -1.140", "H -2.489 -0.653 -2.333", "H -1.717 0.563 1.088", "H -3.012 -0.115 1.721"], "intermediate 1": ["O 0.481 -2.486 -0.579", "Si 0.040 -0.876 -0.283", "O -1.029 -0.128 -1.383", "Ge 0.703 0.248 1.749", "Ge -1.972 -1.907 1.020", "O 1.428 -0.189 -1.134", "O 2.014 2.445 -0.905", "O -0.751 2.677 -1.465", "H 1.345 -2.566 -1.014", "H -1.963 -0.354 -1.262", "H -0.301 1.385 2.079", "H 2.114 0.901 1.815", "H 0.623 -0.716 2.963", "H -3.065 -2.669 0.180", "H -2.877 -0.957 1.886", "H -1.584 -3.000 2.077", "H 1.415 -0.329 -2.094", "H 1.851 1.465 -0.959", "H 2.232 2.602 0.026", "H 0.204 2.747 -1.250", "H -0.907 1.708 -1.468"], "saddle 2": ["O 0.448 -2.429 -0.582", "Si 0.189 -0.789 -0.366", "O -0.974 -0.112 -1.374", "Ge 0.680 0.229 1.729", "Ge -2.093 -1.895 1.141", "O 1.543 -0.160 -1.216", "O 2.058 2.522 -0.906", "O -0.691 2.716 -1.578", "H 1.286 -2.634 -1.029", "H -1.881 -0.345 -1.126", "H -0.436 1.242 2.074", "H 2.030 0.997 1.818", "H 0.688 -0.829 2.855", "H -3.195 -2.701 0.322", "H -3.086 -1.155 2.138", "H -1.664 -3.074 2.113", "H 1.553 -0.315 -2.175", "H 1.949 1.543 -1.000", "H 2.203 2.655 0.043", "H 0.257 2.782 -1.331", "H -0.863 1.752 -1.549"], "intermediate 2": ["O -0.140 0.620 1.335", "Si -1.344 0.216 0.290", "O -1.042 -1.255 -0.377", "Ge -3.479 0.103 1.332", "Ge 2.148 1.318 -1.907", "O 1.593 -1.366 1.957", "O 1.601 -1.774 -0.762", "O -1.461 1.420 -0.831", "H 0.486 -0.089 1.640", "H 1.757 -1.617 1.017", "H -3.491 -0.971 2.441", "H -4.592 -0.255 0.324", "H -3.857 1.450 1.984", "H 0.753 2.089 -2.151", "H 2.724 2.457 -0.942", "H 2.819 1.918 -3.230", "H -0.105 -1.512 -0.575", "H 1.943 -2.479 -1.333", "H 1.886 -0.909 -1.184", "H -0.644 1.674 -1.314", "H 2.445 -1.040 2.285"], "saddle 3": ["O -1.035 0.168 -2.819", "Si -0.466 -0.346 -1.341", "O 0.326 -1.723 -1.779", "Ge -2.329 -0.866 0.069", "Ge -0.672 2.601 1.564", "O 2.707 -0.075 0.673", "O 2.099 -2.661 0.062", "O 0.496 0.727 -0.611", "H -1.562 0.981 -2.825", "H 3.477 0.282 0.206", "H -1.876 -1.373 1.459", "H -3.233 0.364 0.324", "H -3.238 -1.967 -0.530", "H -1.305 1.927 2.840", "H -1.854 3.558 1.150", "H 0.290 3.642 2.255", "H 2.449 -1.771 0.327", "H 2.849 -3.119 -0.347", "H 0.961 -2.114 -1.125", "H 0.002 1.499 0.274", "H 1.915 0.268 0.173"], "the products' complex": ["O -3.083 -1.085 0.518", "Si -1.465 -0.725 0.299", "O -0.971 -0.845 1.890", "Ge -0.490 -2.527 -0.949", "Ge 2.472 1.034 0.759", "O -1.167 0.675 -0.381", "O 0.363 0.822 -2.530", "O -0.964 2.850 1.112", "H -3.636 -1.051 -0.276", "H -0.086 -0.499 2.082", "H -0.758 -3.915 -0.311", "H 1.047 -2.410 -1.088", "H -1.045 -2.610 -2.393", "H 3.936 1.080 1.236", "H 2.243 -0.231 -0.082", "H 1.544 1.009 1.988", "H 2.168 2.282 -0.084", "H -0.209 0.756 -1.707", "H 1.256 0.620 -2.215", "H -0.119 2.754 1.575", "H -1.037 2.017 0.555"]}, "run_times": ["search by a learned potential (OrbMol-v2) plus a model of solvation, 4 runs (8 to 21 atoms): 26 to 1,131 s each on 16 vCPUs (AMD EPYC, Intel Xeon).", "convergence of saddles, with the descents to their ends, by B3LYP-D4 in C-PCM water, in PySCF, 4 runs (21 atoms): 547 to 967 s each on 8 vCPUs (AMD EPYC, Intel Xeon).", "relaxation of the lowest candidates by B3LYP-D4 in C-PCM water, in PySCF, 4 runs (21 atoms): 354 to 394 s each on 8 vCPUs (AMD EPYC, Intel Xeon).", "vibrations by B3LYP-D4 in C-PCM water, in PySCF, 8 runs (13 to 21 atoms): 135 to 579 s each on 16 vCPUs (AMD EPYC, Intel Xeon).", "def2-TZVPD single points in PySCF, in four functionals in SMD water, and in ωB97M-V also in C-PCM and a vacuum, 14 runs (3 to 21 atoms): 18 to 601 s each on 4 vCPUs (AMD EPYC, Intel Xeon).", "relaxation of the lowest candidates by B3LYP-D4 in C-PCM water, in PySCF, 5 runs (3 to 13 atoms): 17 to 197 s each on 4 vCPUs (AMD EPYC).", "vibrations by B3LYP-D4 in C-PCM water, in PySCF, 4 runs (3 to 11 atoms): 7 to 237 s each on 4 vCPUs (AMD EPYC, Intel Xeon).", "search by a learned potential (OrbMol-v2) plus a model of solvation, 2 runs (3 to 5 atoms): 10 to 15 s each on 4 vCPUs (AMD EPYC)."]}